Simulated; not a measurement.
{"formula": "TlIn2CrBr6", "space_group": "P2_1/c", "property": "Bader charges", "method": {"name": "r²SCAN+U+rVV10 (U = 1 eV on Cr), with Bader's analysis of the density", "program": "our DFT code", "known_error": "In our tests on over 100 crystals, our DFT code's and VASP's mean charges of an element differed by 0.01 e in the median, and by about 0.3 e at most, in perchlorates, where our DFT code's match a calculation with all the electrons."}, "notes": ["A Bader charge is not an oxidation state: in a salt it's usually smaller, and in an alloy it also counts how the atoms share the space.", "Our own script averages the atoms' charges, and gives any maximum of the density on a bond between two like atoms of a non-metal or metalloid to those atoms.", "The values leave out spin–orbit coupling.", "The remaining notes are on the crystal's structure and ground state.", "In our tests on five chlorides and bromides, the gap in r²SCAN with a U was up to 1.5 eV too narrow.", "r²SCAN+U+rVV10 can choose the wrong magnetic order, or give one to a crystal that really has none."], "structure": {"cell": {"a": 6.901, "b": 8.598, "c": 11.736, "beta": 118.09}, "sites": [["Tl", "2a", 0, 0, 0], ["In", "4e", 0.1883, 0.081, 0.7463], ["Cr", "2d", 0.5, 0, 0.5], ["Br", "4e", 0.1636, 0.1468, 0.4731], ["Br", "4e", 0.28, 0.7484, 0.9167], ["Br", "4e", 0.4189, 0.0787, 0.275]], "relaxed_in": "r²SCAN+U+rVV10 (U = 1 eV on Cr)", "starting_structure": "a calculated one from the Alexandria database"}, "values": {"mean_charges_e": {"Tl": 0.68, "In": 0.75, "Cr": 1.48, "Br": -0.61}, "mean_basin_volumes_Å3": {"Tl": 31.9, "In": 29.3, "Cr": 10.3, "Br": 34.4}}, "ground_state": {"method": "r²SCAN+U+rVV10", "program": "our DFT code", "energy_above_hull_meV_per_atom": 59, "magnetic_order": "ferromagnetic"}, "run_times": {"this_property": ["Our DFT code, r²SCAN+U+rVV10 single point with Bader charges (20 atoms, 96 k-points, spin-polarised): 73 s on 16 vCPUs (Intel Xeon)."]}}